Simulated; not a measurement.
{"material": "amorphous SiO₂/largely crystalline HfO₂ with an oxide layer of 75% Lu and 25% Ti", "family": "dipole layers between amorphous silica and largely crystalline hafnia", "design": {"dopant": "Lu", "codopant": "Ti", "share": 25}, "added_cations_1e14_per_cm2": {"Lu": 5.44, "Ti": 1.81}, "method": "Learned potentials made this structure. NEP89 quenched the two films, and PET-MAD relaxed them, and then, with every mass set to 25 u, melted the middle of the stack at 5000 K, held it at 3200 K for 4.5 ps, cooled it to 1400 K in 9 ps and then to 100 K, and relaxed it. r²SCAN at 500 eV (PAW, Γ point, dipole correction) then relaxed it for up to 12 steps, towards 0.12 eV/Å. Atoms tagged 0 stayed where the potentials put them, and those tagged 2 moved as one body. The undoped stacks' and crystalline oxides' values were calculated beforehand in the DFT code, with the same PAW files. A threshold shift is the vacuum step of a blank, which is the same stack with a layer of HfO₂, less this stack's.", "check_against_measurements": "This method missed its check: for six elements, differences between mean shifts were 0.32 V off, where 0.25 was allowed and predicting no change gives 0.44. That supports a large change's direction, and not its size. The other quantities are unchecked. No measured shift was compared for Lu. Measured with Ti alone, in other stacks: about +0.25 V for 1 nm of its oxide (Maeng et al., Applied Physics Letters 96, 082905, 2010).", "limits": "There is no silicon channel, gate metal or fixed charge, and the layer was put at the interface by hand. The potentials have no explicit long-range electrostatics. PET-MAD's energies favour large dipoles more than r²SCAN's do, so it probably exaggerates differences between layers. The slab's free faces can set its gap. The melt's height is fixed by an assumed volume for each oxide, which the added thickness mostly repeats.", "note": "This is one small glass. Its step scatters from glass to glass by 0.6 to 1.2 V, depending on the layer, so only the mean of many is a prediction. A state's shares are as the DFT code divides it among the atoms, and another division would give other shares.", "zero_of_the_shifts": "The blank only adds HfO₂ to HfO₂, which should shift nothing, yet its vacuum step lies 0.26 ± 0.05 V from that of the stack with no layer, for an unknown cause. So the zero of these shifts is unsure by about that much, and those from the blank were mostly more negative than the measured ones. This layer's mean shift is negative from the blank and positive from the stack with no layer, so the calculation doesn't show which way it moves a threshold.", "threshold_shift_of_all_cells_V": {"mean": -0.221, "standard_error": 0.071, "cells": 128, "mean_from_the_stack_with_no_layer": 0.044}, "r2SCAN": {"vacuum_step_hafnia_less_silica_eV": -0.468, "slab_gap_eV": 3.035, "highest_filled_state_shares": {"O": 0.95, "Si": 0.0, "Hf": 0.04, "Lu": 0.0, "Ti": 0.0}, "lowest_empty_state_shares": {"O": 0.23, "Si": 0.01, "Hf": 0.03, "Lu": 0.01, "Ti": 0.72}, "threshold_shift_V": -1.155, "largest_force_left_eV_per_angstrom": 0.253, "dopants": {"Lu": {"effective_coordination_number": 4.97, "oxygen_bond_angstrom": 2.177, "share_of_its_oxygens_on_Si": 0.62, "share_of_its_oxygens_on_Hf": 0.38}, "Ti": {"effective_coordination_number": 4.19, "oxygen_bond_angstrom": 1.873, "share_of_its_oxygens_on_Si": 0.44, "share_of_its_oxygens_on_Hf": 0.44}}, "Si_O_Si_bridges": 39, "oxygens_on_one_Si": 18, "O_O_bonds": 0}, "structure_from_the_learned_potentials": {"cell_angstrom": [10.5, 10.5, 29.0], "elements": "O Si O Si O O O Si Si Si Si O O O O O O O Si O O O O O O O O Si Si O O O Si Si Si Si O O O O O Si O Si Si O O Si O O O Si Si Si O O Si O O O O O O O O O O Si Si O O Si O O O O Hf O Hf O Hf O O O O O O O Hf O O O O Hf O Hf Hf Hf Hf Hf O O O O O O O O Hf Hf O O O O O O O O Hf Hf O O Hf O Hf O O Hf O Hf O Hf O O Hf O Hf O Hf Hf O Hf O O Lu Lu O O Lu O Ti O O O O O Lu O Lu O Ti O Lu O O", "tags": "111000110111011110001100110111010010110011110001111000000001000001000001122112111111121221121221221122221211112111222112122222222112112122121122111111111111111111111", "positions_angstrom": [[8.808, 6.873, 12.154], [2.941, 5.735, 17.211], [6.772, 2.696, 9.899], [8.991, 2.382, 6.34], [5.299, 9.043, 7.239], [9.316, 6.219, 5.254], [7.034, 4.347, 17.552], [9.188, 1.122, 11.52], [4.609, 7.704, 7.822], [4.148, 5.336, 11.291], [6.869, 4.105, 10.636], [1.607, 10.201, 10.09], [9.418, 9.768, 7.601], [3.138, 1.592, 10.734], [6.998, 5.401, 9.65], [4.094, 5.336, 9.659], [5.587, 4.515, 11.559], [3.86, 3.095, 8.127], [1.38, 1.75, 6.699], [6.755, 5.609, 5.246], [3.034, 4.705, 12.186], [4.634, 7.968, 9.411], [10.026, 8.776, 5.253], [5.055, 3.831, 5.987], [0.227, 5.158, 12.312], [8.706, 0.988, 9.945], [8.08, 2.36, 7.694], [4.95, 8.354, 10.946], [5.802, 7.098, 14.944], [4.512, 7.972, 15.375], [10.437, 7.407, 7.451], [10.241, 2.283, 11.693], [5.292, 5.45, 5.92], [2.692, 6.386, 6.271], [2.585, 0.78, 9.391], [8.342, 5.941, 8.88], [6.514, 8.429, 11.34], [9.559, 5.524, 9.88], [0.071, 2.704, 6.612], [8.96, 0.892, 5.635], [1.907, 4.014, 9.595], [3.774, 0.649, 12.01], [4.537, 6.898, 11.71], [0.616, 9.281, 10.971], [9.948, 10.167, 6.103], [8.339, 5.241, 7.439], [8.464, 3.611, 5.421], [7.55, 1.546, 8.987], [9.95, 10.137, 11.791], [1.229, 8.239, 11.988], [5.49, 5.678, 14.138], [4.161, 2.634, 6.605], [5.199, 0.071, 7.754], [8.218, 5.172, 5.82], [0.951, 0.298, 6.1], [2.693, 2.35, 5.933], [10.4, 7.28, 5.821], [2.547, 5.174, 7.364], [3.906, 0.121, 8.732], [10.285, 8.482, 9.857], [8.208, 7.57, 8.72], [5.4, 6.366, 7.287], [3.919, 6.022, 5.236], [6.625, 0.3, 8.461], [1.715, 1.569, 8.262], [5.168, 1.234, 12.535], [4.995, 1.237, 6.628], [9.597, 8.398, 8.451], [3.162, 4.442, 8.692], [3.12, 7.67, 7.165], [1.366, 6.71, 5.419], [9.383, 5.489, 11.512], [2.626, 9.948, 16.685], [1.858, 9.772, 23.759], [1.859, 6.274, 23.764], [10.091, 4.134, 17.808], [1.085, 2.895, 17.937], [1.856, 2.771, 23.76], [6.757, 9.745, 18.56], [8.232, 9.775, 19.931], [4.097, 0.857, 19.774], [0.182, 6.34, 20.061], [7.779, 0.976, 18.036], [5.378, 6.415, 20.019], [6.602, 2.893, 14.654], [4.263, 4.524, 21.75], [0.225, 9.825, 20.103], [9.513, 4.529, 21.749], [3.009, 8.022, 23.335], [5.38, 2.498, 20.002], [8.025, 8.383, 17.786], [9.516, 8.022, 21.75], [4.8, 0.767, 15.058], [3.005, 1.022, 23.332], [6.784, 1.024, 21.946], [6.566, 2.595, 18.414], [0.423, 9.772, 22.23], [5.674, 6.273, 22.234], [4.172, 7.929, 19.599], [9.479, 8.034, 19.476], [9.51, 1.028, 21.747], [1.538, 4.524, 21.945], [9.549, 9.776, 23.698], [9.547, 2.776, 23.7], [9.488, 8.244, 14.393], [9.551, 6.274, 23.706], [7.899, 0.921, 12.491], [5.43, 9.734, 20.163], [1.704, 0.292, 14.821], [9.487, 4.667, 19.609], [6.788, 4.525, 21.944], [2.517, 0.734, 13.044], [0.298, 2.796, 19.977], [2.137, 6.357, 15.877], [4.259, 1.023, 21.75], [7.11, 6.273, 23.763], [4.3, 9.774, 23.708], [4.069, 9.611, 11.467], [9.241, 1.135, 19.644], [8.255, 1.024, 23.332], [5.039, 2.95, 16.917], [4.3, 6.271, 23.703], [8.259, 8.023, 23.334], [1.543, 8.023, 21.944], [3.006, 4.521, 23.334], [7.107, 2.776, 23.761], [6.79, 8.022, 21.946], [5.67, 2.775, 22.234], [7.109, 9.772, 23.76], [3.906, 1.382, 16.637], [8.174, 2.918, 19.688], [5.671, 9.772, 22.235], [5.404, 8.281, 18.081], [2.92, 9.626, 19.639], [0.42, 2.774, 22.231], [4.49, 5.497, 16.813], [8.257, 4.524, 23.333], [1.534, 1.023, 21.943], [1.353, 10.051, 18.432], [0.422, 6.274, 22.234], [8.295, 6.302, 19.411], [5.943, 4.427, 15.81], [4.265, 8.029, 21.753], [4.297, 2.773, 23.702], [6.681, 6.429, 12.357], [6.609, 6.45, 18.191], [0.111, 8.641, 17.765], [1.847, 8.684, 14.639], [0.569, 7.157, 13.572], [6.793, 6.448, 16.046], [6.353, 1.214, 14.032], [5.232, 0.672, 18.073], [2.927, 7.178, 18.068], [2.049, 1.99, 16.032], [10.365, 0.338, 15.078], [7.447, 10.351, 14.793], [8.113, 9.222, 12.98], [0.022, 1.037, 18.032], [1.476, 3.469, 11.477], [8.079, 4.426, 11.727], [2.854, 8.102, 16.012], [2.648, 1.509, 18.562], [9.104, 9.461, 16.029], [2.338, 4.433, 17.89], [6.638, 7.914, 13.855]]}, "structure_after_r2SCAN": {"cell_angstrom": [10.5, 10.5, 29.0], "elements": "O Si O Si O O O Si Si Si Si O O O O O O O Si O O O O O O O O Si Si O O O Si Si Si Si O O O O O Si O Si Si O O Si O O O Si Si Si O O Si O O O O O O O O O O Si Si O O Si O O O O Hf O Hf O Hf O O O O O O O Hf O O O O Hf O Hf Hf Hf Hf Hf O O O O O O O O Hf Hf O O O O O O O O Hf Hf O O Hf O Hf O O Hf O Hf O Hf O O Hf O Hf O Hf Hf O Hf O O Lu Lu O O Lu O Ti O O O O O Lu O Lu O Ti O Lu O O", "tags": "111000110111011110001100110111010010110011110001111000000001000001000001122112111111121221121221221122221211112111222112122222222112112122121122111111111111111111111", "positions_angstrom": [[8.809, 6.851, 12.071], [3.904, 5.326, 17.656], [6.825, 2.649, 9.92], [8.991, 2.382, 6.34], [5.299, 9.043, 7.239], [9.316, 6.219, 5.254], [7.98, 4.004, 17.456], [9.285, 1.038, 11.418], [4.609, 7.704, 7.822], [4.18, 5.318, 11.277], [6.896, 4.071, 10.632], [1.65, 10.167, 10.007], [9.418, 9.768, 7.601], [3.155, 1.549, 10.781], [7.009, 5.368, 9.645], [4.105, 5.33, 9.652], [5.599, 4.468, 11.547], [3.86, 3.095, 8.127], [1.38, 1.75, 6.699], [6.755, 5.609, 5.246], [3.048, 4.746, 12.198], [4.694, 7.932, 9.415], [10.026, 8.776, 5.253], [5.055, 3.831, 5.987], [0.268, 5.151, 12.268], [8.793, 0.934, 9.851], [8.08, 2.36, 7.694], [5.042, 8.306, 10.946], [6.272, 6.857, 15.147], [4.952, 7.576, 15.743], [10.437, 7.407, 7.451], [10.276, 2.246, 11.63], [5.292, 5.45, 5.92], [2.692, 6.386, 6.271], [2.605, 0.796, 9.392], [8.342, 5.941, 8.88], [6.585, 8.354, 11.397], [9.579, 5.51, 9.845], [0.071, 2.704, 6.612], [8.96, 0.892, 5.635], [1.929, 3.999, 9.615], [3.947, 0.616, 12.003], [4.602, 6.859, 11.726], [0.719, 9.232, 10.907], [9.948, 10.167, 6.103], [8.339, 5.241, 7.439], [8.464, 3.611, 5.421], [7.582, 1.519, 8.977], [10.087, 10.098, 11.736], [1.428, 8.215, 11.887], [5.94, 5.453, 14.309], [4.161, 2.634, 6.605], [5.199, 0.071, 7.754], [8.218, 5.172, 5.82], [0.951, 0.298, 6.1], [2.693, 2.35, 5.933], [10.4, 7.28, 5.821], [2.547, 5.174, 7.364], [3.906, 0.121, 8.732], [10.323, 8.433, 9.842], [8.208, 7.57, 8.72], [5.4, 6.366, 7.287], [3.919, 6.022, 5.236], [6.625, 0.3, 8.461], [1.715, 1.569, 8.262], [5.334, 1.26, 12.448], [4.995, 1.237, 6.628], [9.597, 8.398, 8.451], [3.162, 4.442, 8.692], [3.12, 7.67, 7.165], [1.366, 6.71, 5.419], [9.414, 5.475, 11.476], [3.42, 9.618, 16.767], [2.909, 9.44, 23.87], [2.91, 5.942, 23.874], [11.134, 3.826, 17.908], [2.067, 2.524, 18.073], [2.907, 2.439, 23.87], [7.8, 9.402, 18.642], [9.272, 9.423, 19.992], [5.164, 0.516, 19.874], [1.2, 5.98, 20.193], [8.764, 0.638, 18.03], [6.513, 6.086, 20.129], [7.06, 2.712, 14.46], [5.314, 4.192, 21.861], [1.23, 9.49, 20.24], [10.564, 4.197, 21.859], [4.06, 7.69, 23.446], [6.445, 2.147, 20.042], [9.114, 8.212, 17.677], [10.567, 7.69, 21.861], [5.249, 0.46, 14.96], [4.056, 0.69, 23.443], [7.835, 0.692, 22.057], [7.558, 2.257, 18.406], [1.474, 9.44, 22.341], [6.725, 5.941, 22.345], [5.263, 7.584, 19.758], [10.612, 7.656, 19.548], [10.561, 0.696, 21.858], [2.589, 4.192, 22.056], [10.6, 9.444, 23.809], [10.598, 2.444, 23.81], [9.841, 8.236, 14.221], [10.602, 5.942, 23.816], [7.978, 0.765, 12.33], [6.506, 9.435, 20.273], [2.43, -0.014, 15.024], [10.504, 4.325, 19.708], [7.839, 4.193, 22.055], [2.814, 0.56, 13.16], [1.268, 2.456, 20.106], [2.932, 5.856, 16.412], [5.31, 0.691, 21.86], [8.161, 5.941, 23.873], [5.351, 9.442, 23.818], [4.19, 9.591, 11.42], [10.234, 0.798, 19.758], [9.306, 0.692, 23.442], [5.966, 2.549, 16.931], [5.351, 5.939, 23.814], [9.31, 7.691, 23.444], [2.594, 7.691, 22.054], [4.057, 4.189, 23.444], [8.158, 2.444, 23.871], [7.841, 7.69, 22.056], [6.721, 2.443, 22.344], [8.16, 9.44, 23.871], [4.772, 0.998, 16.744], [9.162, 2.598, 19.684], [6.722, 9.44, 22.345], [6.459, 7.933, 18.196], [3.998, 9.29, 19.779], [1.471, 2.442, 22.341], [5.412, 5.11, 17.104], [9.308, 4.192, 23.444], [2.585, 0.691, 22.054], [2.406, 9.713, 18.636], [1.473, 5.942, 22.345], [9.38, 5.991, 19.338], [6.687, 4.144, 15.872], [5.316, 7.697, 21.863], [5.348, 2.441, 23.813], [6.722, 6.334, 12.431], [7.617, 6.093, 18.221], [1.477, 8.063, 18.032], [2.288, 8.23, 14.839], [0.893, 7.113, 13.488], [7.471, 6.237, 16.048], [6.672, 1.09, 13.862], [6.21, 0.29, 18.093], [3.926, 6.69, 18.551], [2.896, 1.678, 16.215], [11.107, 0.146, 15.312], [7.892, 10.296, 14.669], [8.288, 9.038, 12.889], [1.019, 0.668, 18.207], [1.519, 3.438, 11.503], [8.115, 4.407, 11.709], [3.23, 7.649, 16.296], [3.662, 1.13, 18.686], [9.488, 9.511, 15.851], [3.411, 3.957, 18.299], [6.872, 7.788, 13.981]]}, "run_times": ["melt and quench of 2 cells with the learned potential PET-MAD, 64 runs (165 atoms): 2,186 to 5,502 s each on 4 vCPUs (AMD EPYC, Intel Xeon).", "r²SCAN relaxation, 128 runs (165 atoms): 105 to 862 s each on 16 vCPUs (AMD EPYC, Intel Xeon).", "HSE06 single point, 4 runs (165 atoms): 472 to 562 s each on 16 vCPUs (AMD EPYC)."]}